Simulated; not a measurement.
{"formula": "Y3CoGa5", "space_group": "P-62m", "property": "Bader charges", "method": {"name": "r²SCAN, with Bader's analysis of the density", "program": "our DFT code", "known_error": "In our tests on over 100 crystals, our DFT code's and VASP's mean charges of an element differed by 0.01 e in the median, and by about 0.3 e at most, in perchlorates, where our DFT code's match a calculation with all the electrons."}, "notes": ["Sites are numbered by element in the order of the structure's list, and are given only where an element's atoms differ by 0.05 e or more.", "A Bader charge is not an oxidation state: in a salt it's usually smaller, and in an alloy it also counts how the atoms share the space.", "Our own script averages the atoms' charges, and gives any maximum of the density on a bond between two like atoms of a non-metal or metalloid to those atoms.", "Electrons between the atoms, as in an electride, count as an atom's unless the density has a maximum there.", "The remaining notes are on the crystal's structure and ground state.", "r²SCAN puts the magnetic metals Cr, Fe and Co too low in energy beside many of their compounds, so one that has been made can seem unstable, most of all where that element is among its competing phases."], "structure": {"cell": {"a": 6.864, "c": 4.216}, "sites": [["Y", "3f", 0.4002, 0, 0], ["Co", "1a", 0, 0, 0], ["Ga", "2d", "1/3", "2/3", 0.5], ["Ga", "3g", 0.7698, 0, 0.5]], "relaxed_in": "r²SCAN", "starting_structure": "a calculated one from the Open Quantum Materials Database"}, "values": {"mean_charges_e": {"Y": 1.57, "Co": -0.86, "Ga": -0.77}, "charges_of_unlike_sites_e": {"Ga1": -1.29, "Ga2": -0.43}, "mean_basin_volumes_Å3": {"Y": 15.8, "Co": 17.2, "Ga": 21.5}}, "ground_state": {"method": "r²SCAN", "program": "our DFT code", "energy_above_hull_meV_per_atom": 26, "magnetic_order": "none"}, "run_times": {"this_property": ["Our DFT code, r²SCAN single point with Bader charges (9 atoms, 588 k-points): 32 s on 4 vCPUs (AMD EPYC)."]}}